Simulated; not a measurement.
{"material": "amorphous SiO₂/largely crystalline HfO₂ with an oxide layer of 75% Mg and 25% W", "family": "dipole layers between amorphous silica and largely crystalline hafnia", "design": {"dopant": "Mg", "codopant": "W", "share": 25}, "added_cations_1e14_per_cm2": {"Mg": 5.44, "W": 1.81}, "method": "Learned potentials made this structure. NEP89 quenched the two films, and PET-MAD relaxed them, and then, with every mass set to 25 u, melted the middle of the stack at 5000 K, held it at 3200 K for 4.5 ps, cooled it to 1400 K in 9 ps and then to 100 K, and relaxed it. r²SCAN at 500 eV (PAW, Γ point, dipole correction) then relaxed it for up to 12 steps, towards 0.12 eV/Å. Atoms tagged 0 stayed where the potentials put them, and those tagged 2 moved as one body. The undoped stacks' and crystalline oxides' values were calculated beforehand in the DFT code, with the same PAW files. A threshold shift is the vacuum step of a blank, which is the same stack with a layer of HfO₂, less this stack's.", "check_against_measurements": "This method missed its check: for six elements, differences between mean shifts were 0.32 V off, where 0.25 was allowed and predicting no change gives 0.44. That supports a large change's direction, and not its size. The other quantities are unchecked. No measured shift was compared for W.", "limits": "There is no silicon channel, gate metal or fixed charge, and the layer was put at the interface by hand. The potentials have no explicit long-range electrostatics. PET-MAD's energies favour large dipoles more than r²SCAN's do, so it probably exaggerates differences between layers. The slab's free faces can set its gap. The melt's height is fixed by an assumed volume for each oxide, which the added thickness mostly repeats.", "note": "This is one small glass. Its step scatters from glass to glass by 0.6 to 1.2 V, depending on the layer, so only the mean of many is a prediction. A state's shares are as the DFT code divides it among the atoms, and another division would give other shares.", "zero_of_the_shifts": "The blank only adds HfO₂ to HfO₂, which should shift nothing, yet its vacuum step lies 0.26 ± 0.05 V from that of the stack with no layer, for an unknown cause. So the zero of these shifts is unsure by about that much, and those from the blank were mostly more negative than the measured ones. This layer's mean shift is negative from the blank and positive from the stack with no layer, so the calculation doesn't show which way it moves a threshold.", "threshold_shift_of_all_cells_V": {"mean": -0.252, "standard_error": 0.067, "cells": 127, "mean_from_the_stack_with_no_layer": 0.016}, "r2SCAN": {"vacuum_step_hafnia_less_silica_eV": -1.531, "slab_gap_eV": 3.004, "highest_filled_state_shares": {"O": 0.95, "Si": 0.04, "Hf": 0.01, "Mg": 0.01, "W": 0.0}, "lowest_empty_state_shares": {"O": 0.38, "Si": 0.02, "Hf": 0.02, "Mg": 0.0, "W": 0.57}, "threshold_shift_V": 0.241, "largest_force_left_eV_per_angstrom": 0.221, "dopants": {"Mg": {"effective_coordination_number": 4.08, "oxygen_bond_angstrom": 2.008, "share_of_its_oxygens_on_Si": 0.45, "share_of_its_oxygens_on_Hf": 0.59}, "W": {"effective_coordination_number": 5.33, "oxygen_bond_angstrom": 1.903, "share_of_its_oxygens_on_Si": 0.33, "share_of_its_oxygens_on_Hf": 0.67}}, "Si_O_Si_bridges": 41, "oxygens_on_one_Si": 14, "O_O_bonds": 0}, "structure_from_the_learned_potentials": {"cell_angstrom": [10.5, 10.5, 29.0], "elements": "O Si O Si O O O Si Si Si Si O O O O O O O Si O O O O O O O O Si Si O O O Si Si Si Si O O O O O Si O Si Si O O Si O O O Si Si Si O O Si O O O O O O O O O O Si Si O O Si O O O Hf Hf O O O O Hf Hf O O Hf O O O Hf Hf O Hf O O O O O O Hf Hf Hf O Hf Hf O O O O O O O O O Hf Hf Hf O O O O Hf Hf O O O Hf O O Hf O Hf Hf O Hf O O O O Hf O O O O O O O Mg O O Mg O Mg W O O Mg O O O Mg Mg O W", "tags": "00011100100010000111001100100010110000110000111000011111110011111011111012211122112222122111112111222211121111111112222122222211112121212212222211111111111111111111", "positions_angstrom": [[5.39, 8.342, 6.051], [2.246, 3.444, 6.135], [2.34, 6.485, 8.119], [3.581, 8.819, 11.208], [9.138, 5.159, 10.897], [5.831, 6.495, 13.604], [1.194, 2.421, 5.417], [0.856, 8.887, 6.633], [7.792, 4.469, 10.342], [4.861, 2.137, 6.749], [2.404, 6.354, 6.49], [0.125, 1.775, 7.742], [9.301, 10.275, 10.729], [1.341, 10.381, 6.196], [5.27, 7.155, 8.367], [6.27, 3.005, 6.761], [5.158, 4.375, 8.61], [3.152, 3.807, 10.173], [1.929, 0.939, 11.3], [7.005, 4.143, 13.844], [3.773, 2.955, 5.842], [7.704, 4.504, 8.645], [0.595, 7.77, 13.215], [3.483, 4.382, 12.89], [3.962, 6.274, 6.121], [1.108, 8.76, 8.231], [2.509, 7.999, 10.303], [6.443, 4.4, 7.614], [5.823, 9.786, 6.665], [7.312, 9.922, 6.076], [6.939, 0.555, 10.052], [1.628, 7.661, 5.895], [5.933, 0.821, 13.958], [6.644, 1.791, 11.024], [0.986, 2.712, 8.722], [5.941, 8.342, 9.222], [6.418, 5.698, 6.622], [5.719, 9.681, 8.293], [3.177, 10.414, 11.114], [1.417, 4.572, 16.262], [4.353, 1.982, 8.301], [0.433, 1.247, 6.239], [5.031, 0.62, 6.191], [8.786, 10.09, 6.628], [1.461, 6.152, 15.789], [5.049, 8.537, 10.568], [3.53, 8.216, 12.708], [1.553, 7.498, 9.132], [9.752, 8.802, 6.366], [9.444, 0.815, 5.777], [1.853, 4.984, 5.8], [2.569, 3.844, 11.699], [0.155, 5.134, 10.41], [6.987, 5.523, 12.999], [0.841, 0.084, 12.166], [2.319, 2.277, 12.216], [9.684, 0.018, 12.29], [5.263, 2.538, 10.648], [0.121, 3.906, 9.37], [8.699, 10.322, 8.244], [7.503, 8.462, 9.663], [6.749, 5.258, 11.366], [7.801, 2.909, 10.784], [0.388, 6.6, 9.783], [1.471, 1.649, 9.898], [2.088, 3.343, 7.734], [1.214, 4.749, 11.579], [8.114, 10.009, 9.693], [4.444, 3.167, 9.42], [9.196, 1.282, 13.097], [6.53, 1.241, 12.503], [5.295, 6.881, 6.765], [3.563, 1.554, 18.351], [7.781, 0.553, 23.579], [7.453, 9.303, 21.765], [5.33, 5.697, 19.06], [8.229, 10.281, 15.496], [0.984, 7.381, 19.942], [10.222, 0.558, 23.528], [4.924, 9.309, 21.569], [2.15, 1.854, 15.558], [9.982, 4.049, 17.096], [1.09, 4.053, 22.054], [2.53, 4.051, 23.58], [4.971, 7.557, 23.527], [8.926, 5.803, 23.154], [8.913, 3.368, 18.738], [7.781, 4.053, 23.583], [2.203, 2.303, 21.766], [7.19, 2.315, 19.258], [7.281, 9.307, 19.093], [9.488, 1.438, 15.795], [6.359, 3.738, 16.044], [6.12, 0.491, 19.869], [2.531, 0.552, 23.58], [6.477, 9.836, 14.388], [6.905, 1.667, 15.021], [1.13, 0.602, 20.027], [7.453, 2.304, 21.767], [3.675, 5.802, 23.155], [3.676, 9.301, 23.154], [6.34, 4.054, 22.055], [8.144, 8.147, 15.288], [10.386, 2.126, 19.486], [0.385, 9.297, 19.389], [2.203, 9.303, 21.766], [10.421, 6.544, 15.395], [6.418, 7.458, 19.72], [8.452, 6.378, 13.256], [7.531, 9.886, 17.278], [8.72, 0.878, 19.533], [6.324, 4.079, 19.934], [10.286, 9.518, 15.091], [10.374, 5.627, 18.249], [3.966, 0.064, 19.461], [1.089, 0.553, 22.055], [8.927, 2.303, 23.156], [10.222, 4.058, 23.524], [10.176, 2.31, 21.57], [9.029, 8.349, 19.293], [7.781, 7.553, 23.58], [1.09, 7.553, 22.052], [8.926, 9.303, 23.155], [2.53, 7.551, 23.578], [10.174, 9.312, 21.568], [10.174, 5.812, 21.569], [1.85, 5.701, 19.018], [0.111, 10.215, 17.741], [6.44, 2.456, 17.532], [2.915, 2.988, 17.112], [2.203, 5.801, 21.766], [0.71, 0.52, 16.085], [6.34, 7.553, 22.054], [0.779, 2.496, 17.683], [6.34, 0.552, 22.054], [4.886, 9.391, 18.171], [7.453, 5.802, 21.768], [10.222, 7.558, 23.525], [3.445, 4.516, 18.495], [3.676, 2.302, 23.156], [4.925, 2.308, 21.572], [4.971, 4.057, 23.527], [4.971, 0.554, 23.526], [4.924, 5.811, 21.57], [4.734, 7.716, 16.233], [4.338, 3.466, 15.763], [2.522, 6.596, 14.696], [8.477, 2.647, 14.263], [6.103, 5.285, 17.326], [2.53, 9.25, 16.085], [9.477, 6.482, 19.762], [4.385, 0.997, 13.998], [3.879, 6.266, 13.336], [9.522, 7.683, 14.04], [1.962, 6.907, 17.193], [3.705, 6.989, 18.84], [6.193, 7.962, 14.869], [2.494, 9.321, 18.795], [8.977, 9.178, 12.971], [1.042, 3.994, 19.958], [3.385, 2.585, 14.12], [2.193, 8.514, 14.119], [8.474, 3.979, 15.89], [3.488, 8.294, 17.352]]}, "structure_after_r2SCAN": {"cell_angstrom": [10.5, 10.5, 29.0], "elements": "O Si O Si O O O Si Si Si Si O O O O O O O Si O O O O O O O O Si Si O O O Si Si Si Si O O O O O Si O Si Si O O Si O O O Si Si Si O O Si O O O O O O O O O O Si Si O O Si O O O Hf Hf O O O O Hf Hf O O Hf O O O Hf Hf O Hf O O O O O O Hf Hf Hf O Hf Hf O O O O O O O O O Hf Hf Hf O O O O Hf Hf O O O Hf O O Hf O Hf Hf O Hf O O O O Hf O O O O O O O Mg O O Mg O Mg W O O Mg O O O Mg Mg O W", "tags": "00011100100010000111001100100010110000110000111000011111110011111011111012211122112222122111112111222211121111111112222122222211112121212212222211111111111111111111", "positions_angstrom": [[5.39, 8.342, 6.051], [2.246, 3.444, 6.135], [2.34, 6.485, 8.119], [3.602, 8.887, 11.132], [9.13, 5.167, 10.908], [5.804, 6.556, 13.578], [1.194, 2.421, 5.417], [0.856, 8.887, 6.633], [7.77, 4.522, 10.329], [4.861, 2.137, 6.749], [2.404, 6.354, 6.49], [0.125, 1.775, 7.742], [9.35, 10.032, 10.764], [1.341, 10.381, 6.196], [5.27, 7.155, 8.367], [6.27, 3.005, 6.761], [5.158, 4.375, 8.61], [3.16, 3.831, 10.152], [1.978, 0.995, 11.289], [7.04, 4.241, 13.747], [3.773, 2.955, 5.842], [7.704, 4.504, 8.645], [0.368, 7.673, 12.728], [3.498, 4.478, 12.839], [3.962, 6.274, 6.121], [1.108, 8.76, 8.231], [2.541, 8.043, 10.252], [6.443, 4.4, 7.614], [5.823, 9.786, 6.665], [7.312, 9.922, 6.076], [7.049, 0.568, 10.02], [1.628, 7.661, 5.895], [5.903, 0.83, 13.868], [6.655, 1.782, 10.98], [0.986, 2.712, 8.722], [5.941, 8.342, 9.222], [6.418, 5.698, 6.622], [5.719, 9.681, 8.293], [3.221, 10.482, 11.047], [1.56, 4.849, 16.218], [4.353, 1.982, 8.301], [0.433, 1.247, 6.239], [5.031, 0.62, 6.191], [8.786, 10.09, 6.628], [1.524, 6.398, 15.694], [5.082, 8.575, 10.567], [3.52, 8.298, 12.618], [1.553, 7.498, 9.132], [9.752, 8.802, 6.366], [9.444, 0.815, 5.777], [1.853, 4.984, 5.8], [2.578, 3.899, 11.67], [0.142, 5.139, 10.408], [6.98, 5.637, 12.932], [0.92, 0.105, 12.179], [2.349, 2.335, 12.196], [9.738, 0.185, 12.21], [5.235, 2.48, 10.637], [0.121, 3.906, 9.37], [8.699, 10.322, 8.244], [7.507, 8.429, 9.638], [6.732, 5.381, 11.305], [7.715, 2.981, 10.773], [0.392, 6.603, 9.784], [1.478, 1.66, 9.893], [2.088, 3.343, 7.734], [1.206, 4.765, 11.574], [8.162, 9.952, 9.696], [4.448, 3.162, 9.417], [9.319, 1.662, 12.532], [6.561, 1.136, 12.422], [5.295, 6.881, 6.765], [3.569, 1.842, 18.29], [7.778, 0.872, 23.403], [7.45, 9.622, 21.59], [5.34, 5.908, 18.81], [8.106, 10.349, 15.388], [0.986, 7.712, 19.773], [10.218, 0.877, 23.352], [4.921, 9.629, 21.394], [2.171, 2.001, 15.492], [10.037, 4.409, 16.926], [1.087, 4.372, 21.879], [2.527, 4.371, 23.405], [4.968, 7.877, 23.352], [8.923, 6.123, 22.979], [8.934, 3.756, 18.586], [7.778, 4.372, 23.407], [2.2, 2.622, 21.591], [7.255, 2.611, 19.092], [7.214, 9.535, 19.006], [9.662, 1.136, 15.217], [6.432, 3.875, 15.872], [6.161, 0.81, 19.731], [2.528, 0.872, 23.405], [6.346, 9.834, 14.355], [6.983, 1.66, 14.855], [1.094, 0.914, 19.834], [7.45, 2.624, 21.592], [3.672, 6.122, 22.98], [3.673, 9.621, 22.978], [6.337, 4.374, 21.88], [8.241, 8.279, 15.268], [10.419, 2.509, 19.316], [0.364, 9.608, 19.193], [2.2, 9.622, 21.59], [10.44, 6.542, 15.237], [6.422, 7.692, 19.553], [8.372, 6.574, 13.224], [7.49, 10.074, 17.201], [8.8, 1.24, 19.324], [6.327, 4.373, 19.752], [10.966, 9.118, 14.864], [10.423, 5.993, 18.079], [3.973, 0.346, 19.388], [1.086, 0.873, 21.879], [8.924, 2.623, 22.98], [10.218, 4.378, 23.349], [10.172, 2.63, 21.395], [9.016, 8.668, 19.164], [7.778, 7.872, 23.404], [1.088, 7.873, 21.877], [8.923, 9.622, 22.979], [2.527, 7.871, 23.403], [10.172, 9.632, 21.393], [10.171, 6.131, 21.393], [1.896, 6.027, 18.867], [0.164, 10.341, 17.433], [6.54, 2.596, 17.351], [2.918, 3.21, 16.99], [2.2, 6.121, 21.59], [0.924, 0.399, 15.766], [6.337, 7.873, 21.879], [0.737, 2.86, 17.512], [6.337, 0.872, 21.878], [4.945, 9.661, 18.135], [7.45, 6.122, 21.593], [10.219, 7.878, 23.35], [3.512, 4.81, 18.326], [3.673, 2.622, 22.981], [4.922, 2.628, 21.396], [4.968, 4.377, 23.352], [4.968, 0.874, 23.351], [4.921, 6.131, 21.395], [4.842, 7.839, 16.283], [4.395, 3.603, 15.668], [2.491, 6.81, 14.519], [8.605, 2.633, 14.06], [6.21, 5.45, 17.097], [2.798, 9.59, 16.019], [9.488, 6.801, 19.578], [4.382, 1.13, 13.904], [3.884, 6.378, 13.245], [9.615, 7.777, 13.964], [2.002, 7.244, 17.033], [3.705, 7.255, 18.794], [6.256, 7.96, 14.88], [2.536, 9.614, 18.692], [9.067, 9.592, 13.287], [1.084, 4.332, 19.793], [3.428, 2.724, 14.071], [1.983, 8.58, 13.735], [8.599, 3.906, 15.721], [3.578, 8.567, 17.29]]}, "run_times": ["melt and quench of 2 cells with the learned potential PET-MAD, 64 runs (164 atoms): 1,999 to 5,488 s each on 4 vCPUs (AMD EPYC, Intel Xeon).", "r²SCAN relaxation, 128 runs (164 atoms): 104 to 896 s each on 16 vCPUs (AMD EPYC, Intel Xeon).", "HSE06 single point, 4 runs (164 atoms): 408 to 715 s each on 16 vCPUs (AMD EPYC, Intel Xeon)."]}